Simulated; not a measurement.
{"formula": "BiB3O6", "space_group": "C2", "property": "the electronic and static permittivities, Born charges and optical vibrations at Γ", "method": {"name": "the dielectric response, starting from the crystal as relaxed in B3LYP", "program": "our DFT code", "run_in": "B3LYP", "as_run": ["Our DFT code calculated the response to a field and the vibrations at Γ by perturbation theory in B3LYP, for the relaxed crystal. The force constants come from a coarser k-mesh than usual, and are corrected by the change that r²SCAN shows between the two."], "by_quantity": ["birefringence: B3LYP, of the electrons alone, at long wavelengths; in size", "refractive index: B3LYP, of the electrons alone, at long wavelengths"], "in_general": "Perturbation theory gives the electronic permittivity and, except in most magnets, the Born charges. Where it can't take the ground state's functional, another stands in. Harmonic vibrations give the ions' part. Against measurements, r²SCAN's electronic permittivity was typically 5% off (HSE06's 2%), at worst 31% high or 66% low, and the top frequency 3%. Across 120 crystals, r²SCAN's static permittivity was typically 4% off below 20, and 21% above. Our DFT code gives the electrons' response and force constants. A repeat uses VASP. Our own scripts take slopes where runs give only forces or Berry phases, impose symmetry and sum rules, find the modes, and apply Gonze and Lee's formulas."}, "notes": ["Our DFT code calculated the response to a field and the vibrations at Γ by perturbation theory in B3LYP, for the relaxed crystal. The force constants come from a coarser k-mesh than usual, and are corrected by the change that r²SCAN shows between the two."], "values": {"electronic_permittivity": 3.04, "static_permittivity": 7.8, "refractive_index": 1.743, "birefringence": 0.156, "lowest_optical_vibration_at_Γ_in_cm⁻¹": 119, "highest_vibration_at_Γ_without_the_longitudinal_shift_in_cm⁻¹": 1474, "highest_vibration_at_Γ_with_the_longitudinal_shift_in_cm⁻¹": 1527}, "structure": {"cell": {"a": 6.881, "b": 5.558, "c": 6.69, "beta": 105.03}, "sites": [["Bi", "2a", 0, 0, 0], ["B", "2b", 0, 0.7724, 0.5], ["B", "4c", 0.2507, 0.6009, 0.3067], ["O", "4c", 0.0953, 0.9313, 0.6801], ["O", "4c", 0.1542, 0.6207, 0.4554], ["O", "4c", 0.2137, 0.7264, 0.1241]], "relaxed_in": "B3LYP", "starting_structure": "a measured one from the Crystallography Open Database"}, "notes_on_the_results": {"notes": ["Electronic permittivity ε∞, with the ions held: 2.84 along b, and from 2.88 to 3.40 in the plane of a and c, with a mean of 3.04. Well below the gap and above the vibrations, the mean gives a refractive index of 1.743, and the birefringence is 0.156.", "Born charges in e, as means over directions: Bi +4.03 (principal values +3.49, +3.59 and +5.00), B1 +2.86 (principal values +2.63, +2.74 and +3.21), B2 +2.23 (principal values +0.80, +2.80 and +3.09), O1 −2.02 (principal values −2.89, −2.36 and −0.80), O2 −1.74 (principal values −3.08, −1.30 and −0.84), O3 −1.91 (principal values −3.27, −1.81 and −0.65).", "Static permittivity, with the ions free and the cell held: 5.32 along b, and from 6.38 to 11.8 in the plane of a and c, with a mean of 7.82. Of the 4.78 that the ions add to the mean, 1.39 comes from the vibration at 167 cm⁻¹ (kinetic energy 54% O, 34% Bi and 11% B) and 1.06 from that at 134 cm⁻¹ (49% O, 35% Bi and 17% B). The lowest vibration that adds 0.1 or more is at 119 cm⁻¹ (90% O), and adds 0.30. The polar vibrations' mean frequency, weighted by what each adds and taken over inverse squares, is 182 cm⁻¹.", "Optical vibrations at Γ, without the longitudinal shift, run from 119 to 1474 cm⁻¹, and number 27. The lowest one's kinetic energy is 90% O, and the highest one's 67% B and 33% O. With the field that a long polar wave brings, the highest frequency in any direction is 1527 cm⁻¹."]}, "run_times": {"this_calculation": ["Our DFT code, B3LYP DFPT Γ-point phonons with their ground state (10 atoms, 30 k-points): 8.0 min on 16 vCPUs (AMD EPYC).", "Our DFT code, r²SCAN DFPT Γ-point phonons with their ground state, 2 runs (10 atoms): 32 s (30 k-points) and 1.9 min (75 k-points) on 16 vCPUs.", "Our DFT code, B3LYP single point (10 atoms, 30 k-points): 19 s on 16 vCPUs (Intel Xeon).", "Our DFT code, B3LYP DFPT permittivity and Born charges with their ground state, 2 runs (10 atoms): 96 s (30 k-points) and 6.0 min (108 k-points) on 16 vCPUs (AMD EPYC).", "Together these used 4.9 vCPU-hours."]}}